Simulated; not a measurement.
{"formula": "Cu2GeS3", "space_group": "Cc", "property": "relaxed structure and ground state", "method": {"name": "LDA", "program": "dft", "in_general": "The crystal is relaxed with density functional theory in a plane-wave PAW code, using LDA, the local density approximation, with spin. DFT starts from a learned potential's guess (PET-MAD or PET-OMat) where that lies near the starting structure, and from the starting structure too where the guess goes far. A few collinear magnetic orders are tried wherever a moment survives, and the relaxation keeps the starting symmetry unless such an order lowers it. All this is at 0 K, for perfectly ordered crystals, without zero-point energy, spin–orbit coupling, a Hubbard U or long-range dispersion forces.", "caveats": ["Its PAW files were made for PBE, and in tests two programs' LDA formation energies typically differed by 0.01 eV per atom, and by 0.02 in oxides."]}, "values": {"volume_Å3_per_atom": 17.38, "density_g_per_cm3": 4.71, "formation_energy_eV_per_atom": -0.389, "band_gap_eV": 0.18, "least_direct_gap_eV": 0.19, "magnetic_order": "none"}, "structure": {"cell": {"a": 6.32, "b": 11.007, "c": 6.35, "beta": 109.25}, "sites": [["Cu", "4a", 0, 0.0837, 0], ["Cu", "4a", 0.0055, 0.2528, 0.5005], ["Ge", "4a", 0.0194, 0.4117, 0.0187], ["S", "4a", 0.3761, 0.0843, 0.1295], ["S", "4a", 0.3797, 0.2508, 0.6292], ["S", "4a", 0.3895, 0.4149, 0.127]], "relaxed_in": "LDA", "starting_structure": "a calculated one from the Materials Project", "before_relaxation": {"space_group": "Cc", "cell": {"a": 6.418, "b": 11.203, "c": 6.44, "beta": 109.07}, "sites": [["Cu", "4a", 0, 0.085, 0], ["Cu", "4a", 0.0053, 0.2519, 0.5002], ["Ge", "4a", 0.0206, 0.4126, 0.0192], ["S", "4a", 0.3801, 0.0823, 0.1335], ["S", "4a", 0.3818, 0.2471, 0.6272], ["S", "4a", 0.3846, 0.4156, 0.1247]]}}, "notes_on_the_results": {"notes": ["Relaxed Cu₂GeS₃: space group Cc, 12 atoms in the primitive cell, 17.38 Å³ per atom, 4.71 g/cm³", "Neighbours: Cu1 has 4 S (2 at 2.23 and 2 at 2.24 Å) [CuS₄ tetrahedron]. Cu2 has 4 S at 2.23 Å [CuS₄ tetrahedron]. Ge has 4 S (2 at 2.21, 1 at 2.31 and 1 at 2.34 Å) [GeS₄ tetrahedron, angles 105 to 114°]. S1 has 2 Cu at 2.23 and 2.24 Å and 2 Ge at 2.31 and 2.34 Å. S2 has 1 Ge at 2.21 Å and 3 Cu at 2.23 Å. S3 has 1 Ge at 2.21 Å and 3 Cu (2 at 2.23 and 1 at 2.24 Å). The shortest Cu–Ge distance is 3.53 Å, Cu–Cu 3.61 Å and Ge–Ge 3.72 Å.", "Formation energy: −0.389 eV per atom, from fcc Cu (space group Fm-3m), Ge (space group Fd-3m) and orthorhombic S₈ (space group Fddd).", "Magnetism: no moments survive from a start with parallel spins.", "Band gap (LDA): 0.18 eV, indirect, from a point near k = (0.04, 0.01, 0) to Γ. At their nearest, the two edges' k-points lie 0.04 Å⁻¹ apart. The least direct gap is 0.19 eV, at Γ. Here k is in the reciprocal axes of the conventional cell."]}, "run_times": {"this_calculation": ["LDA single point, 4 runs (12 atoms): from 12 s (4×4×4 k-mesh, light settings) to 19 s (4×4×4 k-mesh, spin-polarised, light settings) on 4 vCPUs (AMD EPYC), summing to 60 s.", "LDA relaxation (12 atoms, 100 k-points, 6 steps): 7 s on 16 vCPUs (AMD EPYC).", "LDA single point with band energies (12 atoms, 5×5×5 k-mesh, bands at 186 k-points): 11 s on 16 vCPUs (AMD EPYC).", "LDA single point with band energies, 2 runs (12 atoms, 5×5×5 k-mesh): 18 s (bands at 22 k-points) and 35 s (bands at 32 k-points) on 4 vCPUs (AMD EPYC).", "Together these used 12 vCPU-minutes."]}}